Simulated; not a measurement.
{"formula": "Ca2Pt4InGa3", "space_group": "P-4m2", "property": "Bader charges", "method": {"name": "r²SCAN, with Bader's analysis of the density", "program": "our DFT code", "known_error": "In our tests on over 100 crystals, our DFT code's and VASP's mean charges of an element differed by 0.01 e in the median, and by about 0.3 e at most, in perchlorates, where our DFT code's match a calculation with all the electrons."}, "notes": ["Sites are numbered by element in the order of the structure's list, and are given only where an element's atoms differ by 0.05 e or more.", "A Bader charge is not an oxidation state: in a salt it's usually smaller, and in an alloy it also counts how the atoms share the space.", "Our own script averages the atoms' charges, and gives any maximum of the density on a bond between two like atoms of a non-metal or metalloid to those atoms.", "Electrons between the atoms, as in an electride, count as an atom's unless the density has a maximum there.", "The values leave out spin–orbit coupling."], "structure": {"cell": {"a": 4.17, "c": 11.109}, "sites": [["Ca", "2g", 0, 0.5, 0.2433], ["Pt", "1a", 0, 0, 0], ["Pt", "1b", 0.5, 0.5, 0], ["Pt", "2g", 0, 0.5, 0.6497], ["In", "1c", 0.5, 0.5, 0.5], ["Ga", "1d", 0, 0, 0.5], ["Ga", "2g", 0, 0.5, 0.8714]], "relaxed_in": "r²SCAN", "starting_structure": "a calculated one from the Alexandria database"}, "values": {"mean_charges_e": {"Ca": 1.47, "Pt": -1.21, "In": 0.59, "Ga": 0.44}, "charges_of_unlike_sites_e": {"Pt1": -0.91, "Pt2": -0.91, "Pt3": -1.52, "Ga1": 0.39, "Ga2": 0.47}, "mean_basin_volumes_Å3": {"Ca": 13.7, "Pt": 25.7, "In": 18.2, "Ga": 15.0}}, "ground_state": {"method": "r²SCAN", "program": "our DFT code", "energy_above_hull_meV_per_atom": 20, "magnetic_order": "none"}, "run_times": {"this_property": ["Our DFT code, r²SCAN single point with Bader charges (10 atoms, 432 k-points): 51 s on 4 vCPUs (AMD EPYC)."]}}